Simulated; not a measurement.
{"formula": "LaSc4S6", "space_group": "Cmcm", "property": "Bader charges", "method": {"name": "r²SCAN, with Bader's analysis of the density", "program": "our DFT code", "known_error": "In our tests on over 100 crystals, our DFT code's and VASP's mean charges of an element differed by 0.01 e in the median, and by about 0.3 e at most, in perchlorates, where our DFT code's match a calculation with all the electrons."}, "notes": ["Sites are numbered by element in the order of the structure's list, and are given only where an element's atoms differ by 0.05 e or more.", "A Bader charge is not an oxidation state: in a salt it's usually smaller, and in an alloy it also counts how the atoms share the space.", "Our own script averages the atoms' charges, and gives any maximum of the density on a bond between two like atoms of a non-metal or metalloid to those atoms.", "Electrons between the atoms, as in an electride, count as an atom's unless the density has a maximum there."], "structure": {"cell": {"a": 3.759, "b": 12.199, "c": 19.07}, "sites": [["La", "4c", 0, 0.1561, 0.25], ["Sc", "8f", 0, 0.0947, 0.6232], ["Sc", "8f", 0, 0.3589, 0.5393], ["S", "4a", 0, 0, 0], ["S", "4c", 0, 0.8313, 0.25], ["S", "8f", 0, 0.2683, 0.0863], ["S", "8f", 0, 0.4586, 0.6586]], "relaxed_in": "r²SCAN", "starting_structure": "a calculated one from the Alexandria database"}, "values": {"mean_charges_e": {"La": 1.86, "Sc": 1.71, "S": -1.45}, "charges_of_unlike_sites_e": {"Sc1": 1.73, "Sc2": 1.68, "S1": -1.57, "S2": -1.29, "S3": -1.54, "S4": -1.37}, "mean_basin_volumes_Å3": {"La": 20.2, "Sc": 10.7, "S": 26.0}}, "ground_state": {"method": "r²SCAN", "program": "our DFT code", "energy_above_hull_meV_per_atom": 15, "magnetic_order": "none"}, "run_times": {"this_property": ["Our DFT code, r²SCAN single point with Bader charges (22 atoms, 216 k-points): 21 s on 16 vCPUs (AMD EPYC)."]}}